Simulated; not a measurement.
{"formula": "W3MnB3", "space_group": "Cmcm", "property": "relaxed structure and formation energy", "method": {"name": "r²SCAN", "program": "our DFT code", "known_error": "On magnetic metals in our tests, it missed measured formation enthalpies by 0.08 eV per atom and volumes by 2% on average. Its competing phases and elements may have used any of our builds. Put on one zero, their energies agreed within 0.13 meV per atom in nine of ten, but about one magnetic run in fifty ended in another state."}, "notes": ["A learned potential took the relaxation's first steps, and DFT finished it. No distortion of lower symmetry was looked for, except any that an order of spins or orbitals brings, so the crystal may be unstable against one.", "The values with spin–orbit coupling rest on a further run, with no atom moved and the spins started along c. All the others leave it out. In our tests on six compounds, our DFT code and VASP differed by 0.01 eV per atom on average in the coupling's effect on the formation energy.", "The hull is built from a list of measured and predicted phases of these elements, in the same method. Most of those were relaxed by a learned potential and then loosely by DFT, which in a few left the potential's cell as it was.", "In our tests the cohesive energies of 22 transition metals missed by 0.4 eV per atom on average, and a compound carries its elements' errors in proportion.", "The states at the Fermi level are averaged over about 0.1 eV.", "A label such as W1 counts that element's sites, in the structure's order.", "The formation energy is relative to bcc W, antiferromagnetic δ-Mn (lower in r²SCAN than its usual form) and α-rhombohedral B.", "Our list of phases has no other structure of this formula, so none was compared.", "A non-collinear magnetic order, of which none was calculated, may be lower.", "r²SCAN can give a metal moments that are too large, or that the real one lacks, and can choose the wrong order."], "caution": "Some of these results are doubtful; see the notes after them.", "structure": {"cell": {"a": 3.154, "b": 8.494, "c": 10.918}, "sites": [["W", "4c", 0, 0.0057, 0.25], ["W", "8f", 0, 0.294, 0.1077], ["Mn", "4a", 0, 0, 0], ["B", "4c", 0, 0.7138, 0.25], ["B", "8f", 0, 0.4073, 0.607]], "relaxed_in": "r²SCAN", "before_relaxation": {"source": "a calculated one, made by putting other elements into a structure from the Materials Project or the Crystallography Open Database and relaxing it with the learned potential PET-OMat", "space_group": "Cmcm", "cell": {"a": 3.142, "b": 8.594, "c": 10.928}, "sites": [["W", "4c", 0, 0.0022, 0.25], ["W", "8f", 0, 0.2911, 0.1067], ["Mn", "4a", 0, 0, 0], ["B", "4c", 0, 0.7096, 0.25], ["B", "8f", 0, 0.4089, 0.6069]]}}, "values": {"formation_energy_eV_per_atom": -0.382, "energy_above_hull_meV_per_atom": 34, "cohesive_energy_eV_per_atom": 6.91, "band_gap_eV": 0.0, "states_at_fermi_level_per_eV_per_atom": 0.41, "unenhanced_sommerfeld_coefficient_mJ_per_K2_per_mol_of_atoms": 0.96, "density_g_per_cm3": 14.51, "volume_Å3_per_atom": 10.45, "magnetic_order": "ferromagnetic", "kind_of_order_is_decided_in_this_method": false, "net_moment_μB_per_formula_unit": 1.86, "formation_energy_with_spin_orbit_eV_per_atom": -0.366, "band_gap_with_spin_orbit_eV": 0.0, "states_at_fermi_level_with_spin_orbit_per_eV_per_atom": 0.41, "dimensions_of_bonding": 3, "is_polar": false, "nearest_neighbours_Å": {"B–B": 1.87, "Mn–B": 2.11, "W–B": 2.32}, "neighbours": {"W1": "7 B (4 at 2.34, 2 at 2.37 and 1 at 2.48 Å), 2 Mn at 2.73 Å and 8 W (4 at 2.85, 2 at 2.90 and 2 at 3.15 Å)", "W2": "6 B at 2.32 to 2.54 Å, 3 Mn (2 at 2.63 and 1 at 2.76 Å) and 8 W at 2.85 to 3.15 Å", "Mn": "4 B at 2.11 Å and 8 W (4 at 2.63, 2 at 2.73 and 2 at 2.76 Å)", "B1": "2 B at 1.87 Å (113° apart) and 7 W (4 at 2.32, 2 at 2.37 and 1 at 2.48 Å)", "B2": "1 B at 1.87 Å, 2 Mn at 2.11 Å and 6 W at 2.33 to 2.54 Å"}, "shortest_distances_of_other_pairs_Å": {"Mn–Mn": 3.15}, "lowest_mixture_of_other_formulas": [{"formula": "W2MnB2", "space_group": "P4/mbm", "share_of_atoms": 0.714, "formation_energy_eV_per_atom": -0.431, "structure_is_from": "the Materials Project"}, {"formula": "WB", "space_group": "I4_1/amd", "share_of_atoms": 0.286, "formation_energy_eV_per_atom": -0.379, "structure_is_from": "the Materials Project"}], "energy_above_that_mixture_meV_per_atom": 34}, "notes_on_the_results": {"notes": ["The relaxed crystal is itself among the listed phases, one built by analogy with a form of W₃NiB₃.", "The magnetic order is undecided, since the lowest states are too close to rank with confidence."]}, "run_times": {"relaxation_and_ground_state": ["The learned potential PET-OMat, first guess at the structure, which DFT may not use (14 atoms): 8 s on 4 vCPUs (Intel Xeon).", "Our DFT code, r²SCAN single point, 4 runs (spin-polarised): from 6 s (14 atoms, 80 k-points) to 57 s (28 atoms, 144 k-points, light settings) on 16 vCPUs, summing to 2.1 min.", "Our DFT code, r²SCAN single point, 16 runs: from 10 s (14 atoms, 288 k-points, spin-polarised, light settings) to 89 s (28 atoms, 150 k-points, spin-polarised, light settings) on 4 vCPUs, summing to 12 min.", "Our DFT code, r²SCAN single point, 3 runs (spin-polarised): from 3 s (28 atoms, 324 k-points) to 4 s (56 atoms, 96 k-points, light settings) on one H100 GPU, summing to 12 s.", "Our DFT code, r²SCAN relaxation, 2 runs (spin-polarised, 6 steps): 16 s (14 atoms, 288 k-points) and 18 s (28 atoms, 144 k-points) on 16 vCPUs (AMD EPYC).", "Our DFT code, r²SCAN relaxation, 2 runs (spin-polarised, 4 steps): 4 s (14 atoms, 648 k-points) and 4 s (28 atoms, 324 k-points) on one H100 GPU.", "Our DFT code, r²SCAN single point with band energies (14 atoms, 648 k-points, bands at 269 k-points, spin-polarised): 99 s on 4 vCPUs (Intel Xeon 6975P-C).", "Our DFT code, r²SCAN single point with density of states (14 atoms, 180 k-points, 1,440-point k-mesh for the density of states, spin-polarised): 3 s on one H100 GPU.", "Our DFT code, r²SCAN+SOC single point with density of states (14 atoms, 180 k-points, 1,440-point k-mesh for the density of states): 16 s on one H100 GPU.", "Together these used 97 vCPU-minutes and 40 s of an H100."]}}